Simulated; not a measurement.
{"formula": "Sc4NiRh2Pt", "space_group": "R-3m", "property": "magnetic ground state among collinear orders", "method": {"name": "r²SCAN", "program": "dft", "known_error": "On metals of V to Ni other than oxides and halides in our tests, it told rightly whether a magnet has a net moment or is an antiferromagnet in 82 of 96, made strong magnets' net moments 14% too large on average, and gave moments to 13 of 22 that have no magnetic order. Its competing phases and elements may have used any of our builds. Put on one zero, their energies agreed within 0.13 meV per atom in nine of ten, but about one magnetic run in fifty ended in another state."}, "notes": ["The moments are spins alone, and a site's is that within a sphere whose radius is about 0.4 of its atom's shortest bond.", "The values with spin–orbit coupling rest on a further run, with no atom moved and the spins started along c. All the others leave it out.", "Plain r²SCAN's moments in the antiferromagnetic metals that we tested were about right where the measured ones are large, but 1 to 2 μB too high where those are about 2 μB or less. Plain r²SCAN also gives moments, small or large, to many metals that have no magnetic order."], "caution": "Some of these results are doubtful; see the notes after them.", "values": {"magnetic_order": "antiferromagnetic", "kind_of_order_is_decided_in_this_method": true, "net_moment_μB_per_formula_unit": 0.0, "site_moments_μB": {"Ni": [0.45, -0.45], "Rh": [0.08, -0.08]}, "with_spin_orbit": {"sizes_of_spin_moments_μB": {"Ni": 0.46}}, "without_it_on_the_same_k_points": {"sizes_of_spin_moments_μB": {"Ni": 0.44}}, "list_of_orders": [{"order": "the ground state's order (spins opposed in none of the Ni–Ni pairs at 4.55 Å and all at 7.88 Å)", "energy_meV_per_magnetic_atom": -26}, {"order": "spins opposed in 2/3 of the Ni–Ni pairs at 4.55 Å and 1/3 at 7.88 Å", "energy_meV_per_magnetic_atom": -13.9}, {"order": "parallel spins (0.3 μB on Ni)", "energy_meV_per_magnetic_atom": -10.1}, {"order": "no moments", "energy_meV_per_magnetic_atom": 0}]}, "structure": {"cell": {"a": 4.548, "c": 22.3}, "sites": [["Sc", "6c", 0, 0, 0.1229], ["Sc", "6c", 0, 0, 0.3732], ["Ni", "3a", 0, 0, 0], ["Rh", "6c", 0, 0, 0.2506], ["Pt", "3b", 0, 0, 0.5]], "relaxed_in": "r²SCAN", "starting_structure": "a calculated one from the Alexandria database"}, "ground_state": {"method": "r²SCAN", "program": "dft", "energy_above_hull_meV_per_atom": 28}, "notes_on_the_results": {"notes": ["By their coarse meshes of k-points, the list's energies can be several meV off.", "Spins are parallel out to 4.55 Å, and opposed in half of the Ni–Ni pairs at 7.88 Å and in half at 9.10 Å. The spins form alternating (001) layers, 7.4 Å apart. Only some starts reach its moments, and DFT often gives such a metal moments that the real one lacks, so this one's may not be real.", "This is the lowest state found from seven collinear starts. The list's distances and energies, per Ni, are from rougher runs with fewer k-points, on the structure relaxed from parallel spins. With the full k-points, and relaxed only where that promised a gain, this state lies 12.0 meV per Ni below the state without moments. Relaxing this order promised next to no gain, so its structure is the one to which the parallel start relaxed."]}}